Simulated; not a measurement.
{"fragment": "Al(Me-amd)(C2H5)", "formula": "AlC6H14N2", "abbreviations": {"Me-amd": "N,N'-dimethylacetamidinate, C4H9N2"}, "face": "RuAl(100)", "about": "Part of a network of reactions for the thermal atomic layer deposition of RuAl on itself. The slab was cut from the crystal at rev-vdW-DF2's lattice (a = 2.993 Å), and is 8.8 Å thick, with its lowest 57% of atoms held and Al outermost. In rev-vdW-DF2 it had the lowest surface energy of 8 endings of 5 low-index faces that aren't polar, each in its smallest cell, at chemical potentials midway between those of the film's equilibria with its two neighbouring solids. In rev-vdW-DF2's tests of this slab with Cl, CO and an adatom, a finer k-mesh than the energies' moved an energy of adsorption by up to 0.02 eV (0.9%), a wider cell (where the site was the same) by 0.02 eV (0.9%), and more held layers by 0.02 eV (1.2%), where the percentages are of those energies' mean size.", "method": "Plane-wave PAW DFT. rev-vdW-DF2 made the structures and vibrations, from starts that learned potentials proposed, and r²SCAN+rVV10, optB88-vdW and RPBE are single points on those structures. optB88-vdW is close kin to rev-vdW-DF2, so their agreement shows little, and RPBE has no dispersion, so it binds large fragments too weakly. A star marks what is adsorbed. Each fragment is alone in its cell on a clean face, where a film that grows is crowded and rough. Energies are electronic, with no zero-point energy unless they say so. The slab is Al48Ru36, with its lowest 48 atoms held, in a cell of 1.07 nm² by 27.5 Å, with a dipole correction. Its k-mesh is 2×2 shifted for structures and 3×3 for energies, which are extrapolated from a Gaussian smearing of 0.2 eV. Each energy had a search for lower electronic states. rev-vdW-DF2's also tested for a magnet, and the other methods have spin only where it found one. Free molecules and solids were relaxed in rev-vdW-DF2 too, in cells and meshes of their own, and each method has one cutoff for them and the slab. Atoms count as bonded within 1.22 times the sum of their covalent radii plus 0.1 Å, and hollows of different stacking aren't told apart. Wavenumbers are with the slab held still, so by the reduced mass the stretch of a bond to one of its atoms is too low, by up to about half where that atom is much the lighter.", "search": "The learned potential PET-MAD relaxed 112 starts, which were made by docking it at random sites. It then tried 96 changes to the lowest. Another learned potential relaxed 144 more starts. DFT relaxed 5 of the proposed structures.", "known_errors": ["Against 9 binding energies of H, O and small molecules on Ru, Rh and Ir, derived from measurements, the mean absolute error was 0.33 eV (29% of the mean size) in rev-vdW-DF2, 0.49 (43%) in r²SCAN+rVV10, 0.33 (29%) in optB88-vdW and 0.29 (25%) in RPBE. In rev-vdW-DF2, all of them were too strong. RPBE's error is mostly that of NH₃ and two alkanes, which it binds too weakly or not at all. In rev-vdW-DF2, 7 differences between them of over 0.2 eV (0.61 on average) were 25% off, and 100% had the right sign. So rev-vdW-DF2 missed our pass mark (0.2 eV and 25%, with differences under 50% off and 85% right in sign). Trends between faces are barely tested. No measured case had a halogen, a precursor or a large ligand, or was on Mo or a compound.", "In all 26 whole reactions that were checked against tabulated enthalpies (of metal halides, carbonyls and RuO₄), all four methods put the way from the gaseous precursor to the film too far uphill, by a mean 1.6 to 1.9 eV a molecule (47% to 57% of the mean size). Their spread doesn't show this error, and how it's shared among the steps is unknown.", "A random 75 early fragments were searched again, about three times as hard and from another seed. In rev-vdW-DF2 that found a state over 0.1 eV lower (3% of a mean formation energy) in 6 of them, by at most 0.8 eV. The larger ones among them had had about 50 to 65 starts on PET-MAD, where later ones have 112."], "first_starts_that_became_something_else_on_PET-MAD": {"Al(CH3CNCH3)(C2H5)(CH3N)*": 2}, "formation_energy_eV": {"reaction": "Al(solid) + 6 CH4(g) + 2 NH3(g) → Al(Me-amd)(C2H5)* + 8 H2(g)", "rev-vdW-DF2": 3.49, "r²SCAN+rVV10": 4.44, "optB88-vdW": 3.04, "RPBE": 6.05, "range": "3.01 eV, 71% of their mean size (1.40 eV without RPBE)", "signs": "agree"}, "in_rev-vdW-DF2": {"bonded": "Al to 3 Al; N to 1 Al (×2); C to 1 Al", "bonds_to_the_slab_Å": {"Al1–Al(s)": [2.57, 3.16, 3.17], "N13–Al(s)": [2.04], "C14–Al(s)": [2.04], "N19–Al(s)": [2.03]}, "own_bonds_Å": {"Al1–C2": 1.99, "C2–C5": 1.54, "Al1–N13": 1.95, "C9–N13": 1.47, "Al1–C14": 2.49, "N13–C14": 1.57, "C14–C15": 1.52, "Al1–N19": 1.95, "C14–N19": 1.56, "N19–C20": 1.47}, "bader_charge_e": "not given, as its basins were doubtful", "work_function_eV": {"clean": 3.36, "with_it": 3.42}, "largest_move_of_a_slab_atom_Å": 0.27, "poses_and_their_eV_above_it_on_the_structures_mesh": [["Al to 3 Al; N to 1 Al (×2); C to 1 Al", 0.0], ["Al to 1 Al; N to 1 Al (×2); C to 1 Al", 0.05], ["Al to 4 Al and 1 Ru; N to 1 Al (×2)", 0.2]], "structure_Å": "Al1 0.00 0.00 2.40; C2 -0.26 0.84 4.19; H3 -0.26 0.05 4.97; H4 0.62 1.48 4.41; C5 -1.54 1.67 4.27; H6 -1.55 2.48 3.52; H7 -1.68 2.14 5.26; H8 -2.44 1.06 4.08; C9 2.59 -1.30 3.06; H10 3.16 -0.36 3.03; H11 2.25 -1.46 4.09; H12 3.30 -2.11 2.80; N13 1.49 -1.21 2.08; C14 0.49 -2.41 2.02; C15 0.69 -3.38 3.16; H16 0.59 -2.94 4.18; H17 1.68 -3.85 3.09; H18 -0.04 -4.20 3.09; N19 -0.90 -1.70 2.07; C20 -1.88 -2.21 3.04; H21 -1.50 -2.22 4.08; H22 -2.21 -3.24 2.79; H23 -2.77 -1.57 3.02; Al(s) -1.67 -1.54 0.20; Al(s) -0.19 1.01 0.04; Al(s) 2.16 -0.77 0.20; Al(s) 0.66 -3.19 0.13"}, "run_times": ["a search for a fragment's poses with the learned potential PET-MAD (107 atoms): 646 s on 16 vCPUs (AMD EPYC).", "relaxations with a learned potential, and not DFT (107 atoms): 20 s on one shared H100.", "rev-vdW-DF2 relaxation of a slab, 6 runs (84 to 107 atoms): 28 to 206 s each on 16 vCPUs (AMD EPYC, Intel Xeon).", "rev-vdW-DF2 single point on a slab, with a search for lower electronic states, 4 runs (84 to 107 atoms): 16 to 420 s each on 16 vCPUs (AMD EPYC, Intel Xeon).", "r²SCAN+rVV10 single point on a slab, with a search for lower electronic states, 2 runs (84 to 107 atoms): 105 to 331 s each on 16 vCPUs (AMD EPYC, Intel Xeon).", "optB88-vdW single point on a slab, with a search for lower electronic states, 2 runs (84 to 107 atoms): 30 to 111 s each on 16 vCPUs (AMD EPYC, Intel Xeon).", "RPBE single point on a slab, with a search for lower electronic states, 2 runs (84 to 107 atoms): 25 to 72 s each on 16 vCPUs (AMD EPYC, Intel Xeon).", "rev-vdW-DF2 force constants of an adsorbate by finite differences in the DFT code, 4 runs (107 atoms): 757 to 2,947 s each on 16 vCPUs (Intel Xeon)."]}